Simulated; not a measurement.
{"formula": "Cs3AcPu2Te6", "space_group": "C2/m", "property": "electric field gradients and quadrupole couplings", "method": {"name": "r²SCAN+rVV10", "program": "dft", "known_error": "In our tests on 74 crystals, none a known magnet or with a U, 83 quadrupole couplings lay typically 10% from the measured ones, but small ones can be far off, and in four salts with nearly degenerate d orbitals Fe's Mössbauer splittings were mostly 1.6 to 3 times too large."}, "notes": ["The gradients are for atoms at rest. Vzz is the tensor's principal value of largest size. A coupling is the size of eQVzz/h, for the isotope's tabulated quadrupole moment Q (Stone, IAEA, INDC(NDS)-0833, 2021). A site's number counts its element's sites in the structure's order.", "Spin–orbit coupling is left out, which can move the gradients at and beside Pu and Te. In our tests it moved some heavy elements' by next to nothing, and Bi's in Bi₂Se₃ by over half.", "We haven't compared a gradient at Ac with measurement, so the known error doesn't cover it.", "The remaining notes are on the crystal's structure and ground state.", "A partly filled 5f shell has several states in r²SCAN, and a calculation can end in one that is up to 0.1 eV per atom above the lowest, with another gap and another ranking of the magnetic orders.", "With moments on an open 5f shell, the gap in r²SCAN+rVV10 was typically one to two thirds of HSE06's in our tests, both without spin–orbit coupling, which may narrow them.", "With spin–orbit coupling a gap in r²SCAN+rVV10 is usually too narrow, so it needn't be nearer the real one than the gap without.", "r²SCAN+rVV10 can choose the wrong magnetic order, or give one to a crystal that really has none."], "caution": "The crystal's structure or ground state is in some doubt; see the notes after the results.", "structure": {"cell": {"a": 8.161, "b": 14.126, "c": 9.241, "beta": 107.06}, "sites": [["Cs", "2a", 0, 0, 0], ["Cs", "4g", 0, 0.3376, 0], ["Ac", "2d", 0, 0.5, 0.5], ["Pu", "4h", 0, 0.1671, 0.5], ["Te", "4i", 0.2182, 0, 0.6954], ["Te", "8j", 0.2394, 0.3266, 0.6975]], "relaxed_in": "r²SCAN+rVV10", "starting_structure": "a calculated one from the Alexandria database"}, "values": {"sites": {"Cs1": {"Vzz_1e21_V_per_m2": -8.66, "asymmetry": 0.06, "Vzz_axis": "at 36° to its shortest bond (to Te)", "isotope": "133Cs", "quadrupole_coupling_size_MHz": 0.719, "highest_NQR_line_MHz": 0.154}, "Cs2": {"Vzz_1e21_V_per_m2": -8.38, "asymmetry": 0.01, "Vzz_axis": "at 43° to its shortest bond (to Te)", "isotope": "133Cs", "quadrupole_coupling_size_MHz": 0.695, "highest_NQR_line_MHz": 0.149}, "Ac": {"Vzz_1e21_V_per_m2": 8.37, "asymmetry": 0.11}, "Pu": {"Vzz_1e21_V_per_m2": null}, "Te1": {"Vzz_1e21_V_per_m2": -3.2, "asymmetry": 0.3}, "Te2": {"Vzz_1e21_V_per_m2": -3.17, "asymmetry": 0.23}}}, "ground_state": {"method": "r²SCAN+rVV10", "program": "dft", "energy_above_hull_meV_per_atom": 4, "magnetic_order": "antiferromagnetic"}, "notes_on_the_results": {"notes": ["In 10²¹ V/m², Vzz comes out as +6.46 (asymmetry 0.75) at Pu. That isn't given as a value, since the f shell may be partly filled, and this calculation can't be relied on for which of its orbitals are filled.", "The gradients are those of the magnetic state, whose order, uneven filling of the orbitals or slight distortion can give a site a gradient or an asymmetry that the structure's symmetry forbids. Where it makes a site's atoms differ, the largest is given. Vzz runs from −3.20 to +1.57 at Te1 and from −3.17 to +2.65 at Te2. An NQR line leaves out the hyperfine field of that order, which would split it.", "The remaining notes are on the crystal's structure and ground state.", "The ground state's moments on plutonium are the spins alone, without the orbital moments that spin–orbit coupling brings. The real moments on plutonium, and their order, may be quite different, or they may vanish.", "The ground state's band edges weren't searched for again with spin–orbit coupling, so its gap with that may be too wide."]}, "run_times": {"this_property": ["r²SCAN+rVV10 single point with electric field gradients (48 atoms, 24 k-points, spin-polarised): 44 min on 16 vCPUs (Intel Xeon)."]}}